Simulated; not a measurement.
{"material": "amorphous SiO₂/largely crystalline HfO₂ with an oxide layer of 75% Ga and 25% Ti", "family": "dipole layers between amorphous silica and largely crystalline hafnia", "design": {"dopant": "Ga", "codopant": "Ti", "share": 25}, "added_cations_1e14_per_cm2": {"Ga": 5.44, "Ti": 1.81}, "method": "Learned potentials made this structure. NEP89 quenched the two films, and PET-MAD relaxed them, and then, with every mass set to 25 u, melted the middle of the stack at 5000 K, held it at 3200 K for 4.5 ps, cooled it to 1400 K in 9 ps and then to 100 K, and relaxed it. r²SCAN at 500 eV (PAW, Γ point, dipole correction) then relaxed it for up to 12 steps, towards 0.12 eV/Å. Atoms tagged 0 stayed where the potentials put them, and those tagged 2 moved as one body. The undoped stacks' and crystalline oxides' values were calculated beforehand in the DFT code, with the same PAW files. A threshold shift is the vacuum step of a blank, which is the same stack with a layer of HfO₂, less this stack's.", "check_against_measurements": "This method missed its check: for six elements, differences between mean shifts were 0.32 V off, where 0.25 was allowed and predicting no change gives 0.44. That supports a large change's direction, and not its size. The other quantities are unchecked. No measured shift was compared for Ga. Measured with Ti alone, in other stacks: about +0.25 V for 1 nm of its oxide (Maeng et al., Applied Physics Letters 96, 082905, 2010).", "limits": "There is no silicon channel, gate metal or fixed charge, and the layer was put at the interface by hand. The potentials have no explicit long-range electrostatics. PET-MAD's energies favour large dipoles more than r²SCAN's do, so it probably exaggerates differences between layers. The slab's free faces can set its gap. The melt's height is fixed by an assumed volume for each oxide, which the added thickness mostly repeats.", "note": "This is one small glass. Its step scatters from glass to glass by 0.6 to 1.2 V, depending on the layer, so only the mean of many is a prediction. A state's shares are as the DFT code divides it among the atoms, and another division would give other shares.", "zero_of_the_shifts": "The blank only adds HfO₂ to HfO₂, which should shift nothing, yet its vacuum step lies 0.26 ± 0.05 V from that of the stack with no layer, for an unknown cause. So the zero of these shifts is unsure by about that much, and those from the blank were mostly more negative than the measured ones.", "threshold_shift_of_all_cells_V": {"mean": 0.077, "standard_error": 0.066, "cells": 128, "mean_from_the_stack_with_no_layer": 0.342}, "r2SCAN": {"vacuum_step_hafnia_less_silica_eV": -2.735, "slab_gap_eV": 2.404, "highest_filled_state_shares": {"Si": 0.03, "O": 0.95, "Hf": 0.0, "Ga": 0.01, "Ti": 0.0}, "lowest_empty_state_shares": {"Si": 0.0, "O": 0.21, "Hf": 0.04, "Ga": 0.0, "Ti": 0.75}, "threshold_shift_V": 0.894, "largest_force_left_eV_per_angstrom": 0.095, "dopants": {"Ga": {"effective_coordination_number": 3.93, "oxygen_bond_angstrom": 1.874, "share_of_its_oxygens_on_Si": 0.33, "share_of_its_oxygens_on_Hf": 0.67}, "Ti": {"effective_coordination_number": 5.04, "oxygen_bond_angstrom": 1.9, "share_of_its_oxygens_on_Si": 0.27, "share_of_its_oxygens_on_Hf": 0.73}}, "Si_O_Si_bridges": 43, "oxygens_on_one_Si": 10, "O_O_bonds": 0}, "structure_from_the_learned_potentials": {"cell_angstrom": [10.5, 10.5, 29.0], "elements": "Si O O O O Si Si O O O Si O Si O O Si Si O Si Si O O O O O O O Si O O Si O O O O O O O Si O Si Si O O Si O Si O O O O Si O O O O Si O O O Si O O Si O O Si O O Si Si Si O O O O Hf O O Hf Hf O O O O O Hf O O O O O Hf O O O Hf O O O O O O Hf O O Hf Hf Hf O O O O O Hf O O Hf Hf Hf O O Hf O O Hf O O O O Hf Hf O O Hf O Hf O Hf Hf O Hf Hf O O O O Ga O Ga O O Ga O O O Ga Ga O Ga Ti O Ti O O", "tags": "111110100100100011010101010011010011110010011010100100100001111001011011112111211211121112121122212211112122121221111112222221212122112222122222111111111111111111111", "positions_angstrom": [[8.908, 5.068, 11.661], [6.526, 6.017, 14.884], [1.982, 8.527, 11.383], [8.86, 0.936, 10.67], [5.205, 5.216, 12.69], [1.683, 9.349, 6.052], [9.01, 7.218, 9.577], [3.358, 4.165, 8.648], [4.925, 0.256, 5.809], [6.718, 7.333, 12.489], [9.61, 0.079, 6.236], [5.833, 0.377, 8.276], [3.53, 1.49, 11.499], [0.012, 7.313, 8.928], [5.95, 8.423, 5.48], [5.747, 9.278, 8.546], [8.171, 2.343, 10.207], [1.211, 3.559, 12.589], [7.364, 8.308, 6.324], [4.346, 3.922, 13.139], [2.105, 6.207, 7.895], [10.326, 5.515, 12.303], [8.967, 1.576, 6.058], [10.2, 9.741, 11.946], [4.511, 8.769, 7.601], [5.722, 8.783, 10.073], [7.072, 8.589, 7.907], [4.584, 9.181, 6.006], [6.767, 2.385, 11.004], [2.164, 0.671, 11.954], [1.116, 0.447, 8.357], [3.694, 3.063, 11.957], [8.209, 4.13, 6.748], [3.106, 8.949, 5.329], [7.803, 4.943, 12.844], [2.397, 6.167, 12.33], [7.238, 9.716, 11.913], [4.798, 0.687, 12.118], [8.014, 2.541, 6.98], [8.266, 6.064, 8.649], [3.643, 8.444, 15.134], [0.682, 6.831, 7.523], [0.907, 7.991, 6.445], [8.697, 8.776, 9.966], [5.993, 8.549, 11.677], [1.533, 2.036, 8.342], [8.745, 9.895, 11.153], [8.243, 2.182, 8.552], [1.524, 4.928, 10.256], [2.145, 10.183, 7.364], [6.48, 2.259, 6.572], [1.236, 9.955, 11.356], [10.131, 0.107, 7.794], [10.202, 5.732, 6.867], [0.347, 10.252, 16.152], [7.892, 6.78, 6.155], [8.597, 5.654, 7.099], [3.987, 2.076, 7.382], [8.492, 9.428, 5.916], [8.624, 6.47, 10.932], [1.3, 5.018, 11.876], [3.506, 6.632, 10.055], [8.959, 3.721, 10.72], [5.31, 1.259, 7.013], [0.48, 10.253, 5.358], [3.521, 1.709, 9.887], [3.064, 2.584, 8.58], [1.1, 10.326, 9.805], [4.425, 8.143, 12.099], [2.675, 5.5, 9.215], [3.115, 7.382, 11.479], [6.561, 5.918, 13.26], [9.228, 8.376, 18.343], [0.968, 4.628, 15.678], [1.965, 9.289, 21.858], [4.413, 1.008, 15.9], [7.422, 9.479, 18.396], [7.275, 10.26, 16.412], [8.964, 9.289, 21.856], [2.26, 0.347, 15.752], [2.093, 6.665, 19.435], [3.715, 8.962, 23.67], [3.928, 7.938, 19.48], [3.224, 6.911, 15.215], [2.093, 0.41, 17.985], [1.961, 1.316, 21.656], [8.322, 1.396, 15.647], [5.571, 5.405, 17.917], [3.778, 5.42, 19.981], [5.464, 4.037, 21.856], [7.229, 2.652, 19.678], [8.965, 4.041, 21.859], [5.599, 6.772, 19.493], [3.632, 0.147, 20.033], [3.714, 1.27, 23.61], [0.213, 6.522, 23.621], [3.716, 10.402, 22.14], [2.54, 5.727, 17.714], [7.214, 6.521, 23.616], [1.965, 4.04, 21.855], [1.631, 8.468, 18.697], [0.227, 0.229, 19.933], [7.18, 0.166, 20.005], [5.422, 1.434, 19.561], [0.217, 3.711, 23.669], [7.227, 7.924, 19.851], [5.464, 7.816, 23.246], [0.213, 10.404, 22.141], [7.192, 3.953, 18.136], [7.213, 3.711, 23.671], [0.208, 5.966, 19.759], [0.213, 8.964, 23.669], [8.962, 1.317, 21.659], [1.813, 3.125, 17.993], [3.71, 4.078, 18.35], [3.666, 2.658, 19.837], [0.254, 2.797, 20.096], [9.117, 1.827, 19.648], [8.815, 6.632, 19.412], [8.964, 7.817, 23.247], [8.965, 6.568, 21.662], [3.716, 6.52, 23.618], [5.464, 2.565, 23.246], [5.462, 1.316, 21.66], [0.214, 1.27, 23.612], [1.853, 1.747, 19.619], [7.212, 8.962, 23.67], [5.316, 10.302, 18.227], [5.462, 6.564, 21.662], [8.981, 0.565, 18.027], [8.964, 2.565, 23.245], [1.963, 7.818, 23.25], [8.128, 5.826, 17.582], [7.24, 5.327, 19.96], [0.215, 5.156, 22.147], [5.465, 9.287, 21.854], [3.715, 5.154, 22.145], [7.215, 1.269, 23.617], [0.178, 9.803, 18.046], [7.215, 5.152, 22.144], [1.963, 6.568, 21.665], [1.964, 2.565, 23.242], [7.216, 10.403, 22.143], [3.714, 3.711, 23.67], [5.384, 2.902, 13.908], [9.994, 2.568, 15.515], [5.363, 2.809, 18.055], [6.344, 1.558, 12.585], [6.171, 7.946, 17.576], [5.459, 10.018, 16.218], [9.194, 3.358, 18.068], [3.497, 9.104, 16.716], [0.236, 3.519, 17.038], [2.609, 9.428, 14.402], [7.608, 1.277, 13.9], [7.065, 2.835, 16.271], [5.203, 2.657, 15.769], [0.884, 3.211, 14.305], [3.171, 4.462, 14.106], [6.652, 6.514, 16.572], [3.416, 9.476, 18.577], [2.055, 1.983, 14.858], [2.758, 5.238, 15.672], [5.208, 8.757, 14.908], [4.024, 4.009, 16.328]]}, "structure_after_r2SCAN": {"cell_angstrom": [10.5, 10.5, 29.0], "elements": "Si O O O O Si Si O O O Si O Si O O Si Si O Si Si O O O O O O O Si O O Si O O O O O O O Si O Si Si O O Si O Si O O O O Si O O O O Si O O O Si O O Si O O Si O O Si Si Si O O O O Hf O O Hf Hf O O O O O Hf O O O O O Hf O O O Hf O O O O O O Hf O O Hf Hf Hf O O O O O Hf O O Hf Hf Hf O O Hf O O Hf O O O O Hf Hf O O Hf O Hf O Hf Hf O Hf Hf O O O O Ga O Ga O O Ga O O O Ga Ga O Ga Ti O Ti O O", "tags": "111110100100100011010101010011010011110010011010100100100001111001011011112111211211121112121122212211112122121221111112222221212122112222122222111111111111111111111", "positions_angstrom": [[9.147, 4.862, 11.678], [6.771, 5.951, 14.715], [2.09, 8.469, 11.354], [8.946, 0.806, 10.591], [5.409, 5.122, 12.546], [1.683, 9.349, 6.052], [9.068, 7.117, 9.61], [3.358, 4.165, 8.648], [4.925, 0.256, 5.809], [6.905, 7.228, 12.257], [9.61, 0.079, 6.236], [5.833, 0.377, 8.276], [3.667, 1.364, 11.426], [0.012, 7.313, 8.928], [5.95, 8.423, 5.48], [5.747, 9.278, 8.546], [8.282, 2.246, 10.183], [1.574, 3.394, 12.432], [7.364, 8.308, 6.324], [4.672, 3.761, 12.991], [2.105, 6.207, 7.895], [10.488, 5.193, 12.527], [8.967, 1.576, 6.058], [10.293, 9.671, 11.945], [4.511, 8.769, 7.601], [5.726, 8.795, 10.08], [7.072, 8.589, 7.907], [4.584, 9.181, 6.006], [6.898, 2.292, 10.994], [2.29, 0.579, 11.936], [1.116, 0.447, 8.357], [3.993, 2.919, 11.834], [8.209, 4.13, 6.748], [3.106, 8.949, 5.329], [7.948, 4.796, 12.744], [2.499, 6.112, 12.365], [7.291, 9.708, 11.935], [4.918, 0.506, 12.02], [8.014, 2.541, 6.98], [8.266, 6.064, 8.649], [4.168, 8.257, 14.912], [0.682, 6.831, 7.523], [0.907, 7.991, 6.445], [8.652, 8.622, 10.071], [6.07, 8.494, 11.645], [1.533, 2.036, 8.342], [8.829, 9.806, 11.161], [8.243, 2.182, 8.552], [1.516, 4.976, 10.264], [2.145, 10.183, 7.364], [6.48, 2.259, 6.572], [1.33, 9.893, 11.328], [10.131, 0.107, 7.794], [10.202, 5.732, 6.867], [0.901, 10.0, 15.977], [7.892, 6.78, 6.155], [8.597, 5.654, 7.099], [3.987, 2.076, 7.382], [8.492, 9.428, 5.916], [9.04, 6.274, 10.943], [1.46, 4.922, 11.896], [3.568, 6.579, 10.057], [9.175, 3.539, 10.722], [5.31, 1.259, 7.013], [0.48, 10.253, 5.358], [3.53, 1.625, 9.832], [3.064, 2.584, 8.58], [1.132, 10.287, 9.795], [4.546, 8.004, 12.139], [2.675, 5.5, 9.215], [3.206, 7.313, 11.487], [6.763, 5.836, 13.094], [9.757, 8.14, 18.148], [1.411, 4.432, 15.555], [2.502, 9.066, 21.667], [4.918, 0.826, 15.733], [7.954, 9.26, 18.204], [7.786, 10.072, 16.236], [9.501, 9.066, 21.666], [2.775, 0.159, 15.573], [2.622, 6.463, 19.265], [4.253, 8.74, 23.48], [4.457, 7.719, 19.297], [3.773, 6.721, 15.062], [2.628, 0.188, 17.797], [2.498, 1.093, 21.466], [8.742, 1.228, 15.43], [6.072, 5.203, 17.751], [4.3, 5.197, 19.804], [6.001, 3.814, 21.666], [7.733, 2.43, 19.497], [9.502, 3.818, 21.669], [6.126, 6.566, 19.315], [4.168, -0.086, 19.85], [4.251, 1.047, 23.42], [0.75, 6.299, 23.43], [4.253, 10.178, 21.949], [3.024, 5.508, 17.562], [7.752, 6.298, 23.425], [2.503, 3.817, 21.664], [2.173, 8.249, 18.504], [0.764, -0.008, 19.751], [7.732, -0.052, 19.82], [5.94, 1.224, 19.371], [0.754, 3.488, 23.479], [7.763, 7.703, 19.664], [6.001, 7.593, 23.056], [0.751, 10.18, 21.95], [7.689, 3.74, 17.961], [7.75, 3.488, 23.481], [0.736, 5.759, 19.588], [0.751, 8.741, 23.479], [9.499, 1.094, 21.469], [2.315, 2.892, 17.809], [4.2, 3.859, 18.176], [4.178, 2.434, 19.659], [0.764, 2.554, 19.901], [9.618, 1.59, 19.454], [9.343, 6.407, 19.199], [9.501, 7.594, 23.056], [9.503, 6.345, 21.472], [4.253, 6.297, 23.428], [6.001, 2.342, 23.055], [5.999, 1.093, 21.469], [0.751, 1.047, 23.422], [2.37, 1.514, 19.43], [7.75, 8.739, 23.48], [5.849, 10.119, 18.046], [5.999, 6.341, 21.472], [9.52, 0.332, 17.841], [9.502, 2.342, 23.055], [2.501, 7.595, 23.06], [8.616, 5.618, 17.381], [7.771, 5.108, 19.777], [0.752, 4.932, 21.957], [6.002, 9.064, 21.664], [4.252, 4.931, 21.954], [7.752, 1.046, 23.426], [0.701, 9.564, 17.849], [7.752, 4.93, 21.954], [2.5, 6.345, 21.475], [2.502, 2.342, 23.052], [7.753, 10.18, 21.952], [4.251, 3.488, 23.48], [5.727, 2.753, 13.74], [10.453, 2.339, 15.333], [5.861, 2.609, 17.883], [6.538, 1.281, 12.467], [6.685, 7.756, 17.395], [5.97, 9.834, 16.035], [9.679, 3.134, 17.894], [4.068, 8.902, 16.525], [0.718, 3.279, 16.861], [3.091, 9.23, 14.237], [7.885, 1.113, 13.766], [7.528, 2.681, 16.084], [5.665, 2.492, 15.581], [1.348, 3.028, 14.158], [3.489, 4.262, 13.975], [7.113, 6.299, 16.4], [3.937, 9.254, 18.378], [2.525, 1.81, 14.726], [3.201, 5.074, 15.538], [5.714, 8.639, 14.658], [4.509, 3.85, 16.154]]}, "run_times": ["melt and quench of 2 cells with the learned potential PET-MAD, 64 runs (165 atoms): 2,139 to 5,651 s each on 4 vCPUs (AMD EPYC, Intel Xeon).", "r²SCAN relaxation, 128 runs (165 atoms): 107 to 778 s each on 16 vCPUs (AMD EPYC, Intel Xeon).", "HSE06 single point, 4 runs (165 atoms): 545 to 797 s each on 16 vCPUs (AMD EPYC)."]}